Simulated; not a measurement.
{"formula": "Ba2LaRh9", "space_group": "R-3m", "property": "Bader charges", "method": {"name": "r²SCAN, with Bader's analysis of the density", "program": "our DFT code", "known_error": "In our tests on over 100 crystals, our DFT code's and VASP's mean charges of an element differed by 0.01 e in the median, and by about 0.3 e at most, in perchlorates, where our DFT code's match a calculation with all the electrons."}, "notes": ["Sites are numbered by element in the order of the structure's list, and are given only where an element's atoms differ by 0.05 e or more.", "A Bader charge is not an oxidation state: in a salt it's usually smaller, and in an alloy it also counts how the atoms share the space.", "Our own script averages the atoms' charges, and gives any maximum of the density on a bond between two like atoms of a non-metal or metalloid to those atoms.", "Electrons between the atoms, as in an electride, count as an atom's unless the density has a maximum there."], "values": {"mean_charges_e": {"Ba": 1.1, "La": 1.63, "Rh": -0.42}, "charges_of_unlike_sites_e": {"Rh1": -0.62, "Rh2": -0.26, "Rh3": -0.45}, "mean_basin_volumes_Å3": {"Ba": 21.9, "La": 20.1, "Rh": 18.1}}, "structure": {"cell": {"a": 5.401, "c": 26.91}, "sites": [["Ba", "6c", 0, 0, 0.1414], ["La", "3a", 0, 0, 0], ["Rh", "3b", 0, 0, 0.5], ["Rh", "6c", 0, 0, 0.3315], ["Rh", "18h", 0.1627, 0.8373, 0.4107]], "relaxed_in": "r²SCAN", "starting_structure": "a calculated one from the Alexandria database"}, "ground_state": {"method": "r²SCAN", "program": "our DFT code", "energy_above_hull_meV_per_atom": 49, "magnetic_order": "none"}, "run_times": {"this_property": ["Our DFT code, r²SCAN single point with Bader charges (12 atoms, 500 k-points): 20 s on 4 vCPUs (AMD EPYC)."]}}